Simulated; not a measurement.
{"formula": "HfPd", "space_group": "Cmcm", "property": "Bader charges", "method": {"name": "r²SCAN, with Bader's analysis of the density", "program": "our DFT code", "known_error": "In our tests on over 100 crystals, our DFT code's and VASP's mean charges of an element differed by 0.01 e in the median, and by about 0.3 e at most, in perchlorates, where our DFT code's match a calculation with all the electrons."}, "notes": ["A Bader charge is not an oxidation state: in a salt it's usually smaller, and in an alloy it also counts how the atoms share the space.", "Our own script averages the atoms' charges, and gives any maximum of the density on a bond between two like atoms of a non-metal or metalloid to those atoms.", "Electrons between the atoms, as in an electride, count as an atom's unless the density has a maximum there.", "The values leave out spin–orbit coupling."], "values": {"mean_charges_e": {"Hf": 1.66, "Pd": -1.66}, "mean_basin_volumes_Å3": {"Hf": 14.3, "Pd": 22.6}}, "structure": {"cell": {"a": 3.3, "b": 10.302, "c": 4.349}, "sites": [["Hf", "4c", 0, 0.1421, 0.25], ["Pd", "4c", 0, 0.4108, 0.25]], "relaxed_in": "r²SCAN", "starting_structure": "a calculated one from the Alexandria database"}, "ground_state": {"method": "r²SCAN", "program": "our DFT code", "energy_above_hull_meV_per_atom": 0, "magnetic_order": "none"}, "notes_on_the_results": {"notes": ["The remaining notes are on the crystal's structure and ground state.", "The crystal's relaxation began in space group P2_1/m with 4 atoms in the primitive cell, and ended within 0.03 Å of the higher symmetry of space group Cmcm."]}, "run_times": {"this_property": ["Our DFT code, r²SCAN single point with Bader charges (4 atoms, 2,800 k-points): 15 s on 16 vCPUs (AMD EPYC)."]}}